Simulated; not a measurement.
{"reaction": "[WF₅(OH)] + H⁺ + e⁻ ⇌ [WF₅(H₂O)]", "what": "Reduction of W(VI) with 5 × fluoride, at a net charge of 0, to W(V), with a proton for each electron", "ligand": {"name": "fluoride", "as_a_neutral_molecule": "HF", "SMILES_without_its_movable_protons,_and_with_its_donors_numbered": "[F-:1]"}, "about": "An equilibrium in water at 25 °C and infinite dilution, of the sort that decides what wet etches, cleans and polishes dissolve and keep in solution. A complex here has one central atom, and is given in its lowest form found, with whatever number of bound waters that has. Ions and ligands are crossed to fill series, so many of these species would really precipitate, polymerise or react further, or form too slowly to be seen, and none of that is considered.", "series": ["Reduction of M(VI) with 5 × fluoride, at a net charge of 0, to M(V), with a proton for each electron", "Reduction of W(VI) with 5 × L, at a net charge of 0, to W(V), with a proton for each electron", "Reduction of W(VI) with n × fluoride, at a net charge of 0, to W(V), with a proton for each electron", "Reduction of W(VI) with 5 × fluoride, at a net charge of q, to W(V), with a proton for each electron"], "method": {"solvent": "There are two models of the water, both inside a continuum. The fuller one gives each solute 12 explicit outer waters, beyond any that are bound to its centre. The other has no outer waters. The continuum has no hydrogen bonds, and hydrates small or highly charged ions too weakly, so without outer waters a reaction that neutralises charge is often too favourable by many powers of ten.", "structures": "The learned potential OrbMol-v2, with a cheap continuum and corrections from DFT, searched the number of bound waters, the donors, the protons' places, the shape and the conformation. The lowest forms were then relaxed in B3LYP-D4 by PySCF, in C-PCM water with SMD's radii, with def2-SVP on H to F, def2-TZVP on heavier atoms (less the main groups' f functions), and diffuse functions on N, chalcogens and halogens. They were ranked by their free energy in ωB97M-V, the main method, less 8 kJ/mol for each bound water, which is our estimate of its gain from outer waters. The lowest was given outer waters, as were any close second and any likely form with one or two more bound waters, which may last only among outer ones. The lowest of those was then taken, by that method and the potential's vibrations, or by DFT's own where those were in doubt. It's used in every method. The model with no outer waters uses the form from which that cluster was begun, which needn't be its own lowest. Except under its clusters, a species is described below as it is with no outer waters.", "outer_waters": "The learned potential searched about 250 arrangements of the outer waters on that form, and B3LYP-D4 relaxed the whole of the likeliest cluster in which the solute keeps its protons and ligands. Its vibrations are from one-sided differences of DFT's forces, less the potential's estimate of their anharmonic error. A solute X has the chemical potential of X(H₂O)₁₂, less that of (H₂O)₁₂ at a twelfth of the liquid's concentration. One minimum so stands for the liquid's many arrangements. Bound waters may come off as it relaxes, which leaves more than 12 outer ones, and those further ones are subtracted at water's own chemical potential. The solute's conformation isn't searched again among the waters, so it may keep an inner hydrogen bond that they would really open. A free ligand, or an ion with only water's ligands, usually has the mean of two or three independent searches. Any CCSD(T) value with outer waters is ωB97M-V's, plus what CCSD(T) changes in the reaction without them, in which each proton is for this counted as H₃O⁺ less H₂O. There is none if a species has another form among the waters.", "free_energies": "All methods share the terms for nuclear motion: a rigid rotor with B3LYP-D4's unscaled harmonic vibrations, from differences of its forces, with Grimme's free-rotor entropy for modes under about 100 cm⁻¹. Small imaginary wavenumbers, which waters' nearly free turns often give, count as real. The terms include the spin's multiplicity and the symmetry number, which for a complex and its clusters is that of its donors on the nearest ideal polyhedron, halved if it's chiral and its ligand isn't. A linear complex has the whole molecule's, if that is larger. Other forms, conformers and orbital degeneracy aren't counted. Solutes are at 1 mol/L, and water is the pure liquid.", "stand_ins": "So it searched again, with a closed-shell element standing in for the centre, for the outer waters of [WF₅(OH)], and for the outer waters of [WF₅(H₂O)]. DFT relaxed both results with the real element, and the second was taken if it was clearly lower or a new form.", "energies": "Final energies are single points by PySCF, in the def2-TZVPD basis with density fitting, in SMD's continuum of water at 25 °C, with SMD18's radii for Br and I and at least 2 Å for each metal. Elements past Kr have def2's scalar-relativistic core potentials, and there is no other relativity, no spin–orbit coupling and no counterpoise correction. The second continuum is C-PCM, with 1.2 times the van der Waals radii (1.32 Å for H, and at least 2.4 Å for metals) and no surface tensions. The values in a vacuum are on the same structures. There most ions with two or more negative charges don't bind their last electrons, which only the basis holds in. Open shells are unrestricted. Several fillings of the centre's open shell were tried where its levels lie close.", "water": "With outer waters, a water molecule's chemical potential is the step from (H₂O)₁₂ to (H₂O)₁₃, by the means of about 16 searches of each. Without them, it's that of one molecule in the continuum, at 55.34 mol/L.", "electrons": "The electron is at the standard hydrogen electrode, with H₂ gas at 1 bar calculated in the same method.", "properties": "Charges, spins and Wiberg's bond orders are of ωB97M-V's orbitals in SMD, in intrinsic atomic orbitals that are built on the free atoms' Hartree–Fock orbitals. The frontier levels are that calculation's too, where the lowest empty one is often a diffuse state, and the dipole is about the centre of mass.", "tests": "Of 464 species that were searched again with twice the starts, 13 came out over 14 kJ/mol lower with outer waters, which is 2.5 powers of ten in a constant, and 13 as much higher. The largest fall was 25 kJ/mol. Of 925 searches of outer waters on ions that had several, 1 ended over 25 kJ/mol above their middle one, or the lower of two. Such a stray is left out, but wouldn't be noticed in a complex with a ligand, which nearly always has only one. In 189 reactions with no outer waters, ωB97M-V/def2-QZVPPD was 2.9 kJ/mol from the main method on average (4.2% of their free energies' mean size). In 189 reactions with no outer waters, ωB97M-V by Psi4 was 0.9 kJ/mol from the main method on average (1.3% of their free energies' mean size).", "runs": "The runs below include those on rival forms, whose warnings needn't apply to the forms that are used."}, "doubts": ["Some of these results are doubtful; see the notes after them."], "no_value_with_outer_waters": "No cluster of [WF₅(OH)] lasted in DFT: in 5 attempts, a hydroxide or hydronium ion split off.", "results": [{"model": "with no outer waters", "equation": "[WF₅(OH)] + H⁺ + e⁻ ⇌ [WF₅(H₂O)]", "known_error": "Against 76 potentials that were measured, or follow from measured constants, ωB97M-V's values with no outer waters were 0.47 V off on average (83% of their mean size), with a mean error of +0.43. The other methods' average misses were: PBE0-D3(BJ) 0.36, r²SCAN-D4 0.27, LC-ωPBE-D3(BJ) 0.44, CCSD(T) 0.29 (on 12). Between like-charged cases that differ only in the ion or the ligand, the 104 changes were off by 29% of their measured mean size, and 99% of the 83 of 0.2 V or more had the right sign. Within one oxidation state, the 46 changes were off by 18% of their measured mean size, and 100% of the 35 of 0.2 V or more had the right sign. The check of ωB97M-V, whose marks were 0.3 V, 50% and 85%, was missed. For the 4 with this case's charges, the mean error was +0.25. Too few have this ion or this ligand to give an error for those.", "standard potential against the hydrogen electrode, in V": {"ωB97M-V": 0.17, "PBE0-D3(BJ)": 0.02, "r²SCAN-D4": -0.35, "LC-ωPBE-D3(BJ)": 0.23}, "agreement": "The 4 methods differ in sign, and span 0.58, or 341% of ωB97M-V's value. They share the structures and the model of the water, whose errors aren't in that spread.", "in_another_continuum": {"ωB97M-V in C-PCM": 0.09}}], "change_per_unit_of_pH_V": -0.059, "free_energy's_parts_kJ_per_mol, with H₂ as the reductant": {"ωB97M-V energy in a vacuum": 16.8, "ωB97M-V SMD solvation": -57.0, "B3LYP-D4 nuclear motion, with spin and symmetry": 24.0, "total with no outer waters": -16.2}, "species": [{"species": "[WF₅(OH)]", "spin": "singlet", "coordination_number": 6, "shape": "octahedral", "opposite_each_other": ["F and F", "F and F", "F and OH"], "bonds_to_the_centre": [{"donor": "F", "B3LYP-D4_lengths_Å": [1.871, 1.871, 1.871, 1.871, 1.891], "ωB97M-V_bond_orders": [0.75, 0.75, 0.75, 0.75, 0.68]}, {"donor": "OH", "B3LYP-D4_lengths_Å": [1.79], "ωB97M-V_bond_orders": [1.24]}], "ωB97M-V_charges_e": {"W": 2.47, "F, on average": -0.47, "OH": -0.1}, "most_positive_proton": {"on": "O", "ωB97M-V_charge_e": 0.483, "B3LYP-D4_bond_length_Å": 0.974}, "ωB97M-V_levels_eV": {"highest filled": -13.652, "lowest empty": -1.69}, "ωB97M-V_dipole_D": 6.94, "ωB97M-V_SMD_solvation_energy_kJ_per_mol": -39.3, "B3LYP-D4_zero_point_energy_kJ_per_mol": 63.2, "symmetry_number": 4, "searched": {"relaxations by the learned potential": 352, "constitutions ranked by DFT": 13, "forms that DFT began to relax": 8}, "other_forms": [{"form": "[WF₅(OH)(H₂O)]", "spin": "singlet", "shape": "pentagonal bipyramidal", "donors": {"F": 5, "H₂O": 1, "OH": 1}, "free_energy_above_it_with_no_outer_waters_kJ_per_mol": {"ωB97M-V": 21.7, "PBE0-D3(BJ)": 27.4, "r²SCAN-D4": 18.0, "LC-ωPBE-D3(BJ)": 32.6}}], "B3LYP-D4_harmonic_wavenumbers_cm⁻¹": "121 126 172 194 197 242 276 300 302 440 454 595 614 632 633 685 845 3740", "B3LYP-D4_atoms_Å": "W 0.000 0.000 0.000; F 1.864 0.135 0.078; F -0.149 1.731 0.694; F 0.152 -1.810 -0.451; F 0.107 -0.575 1.799; F -1.850 -0.211 0.177; O -0.093 0.544 -1.703; H -0.133 0.843 -2.629"}, {"species": "[WF₅(H₂O)]", "spin": "doublet", "spins_tried": ["doublet"], "ωB97M-V_⟨S²⟩": 0.752, "coordination_number": 6, "shape": "octahedral", "opposite_each_other": ["F and F", "F and F", "F and H₂O"], "bonds_to_the_centre": [{"donor": "F", "B3LYP-D4_lengths_Å": [1.865, 1.866, 1.901, 1.923, 1.923], "ωB97M-V_bond_orders": [0.79, 0.78, 0.72, 0.67, 0.66]}, {"donor": "H₂O", "B3LYP-D4_lengths_Å": [2.079], "ωB97M-V_bond_orders": [0.44]}], "ωB97M-V_charges_e": {"W": 2.27, "F, on average": -0.51, "H₂O": 0.28}, "ωB97M-V_spin_on_the_centre": 0.86, "most_positive_proton": {"on": "O", "ωB97M-V_charge_e": 0.47, "B3LYP-D4_bond_length_Å": 0.976}, "ωB97M-V_levels_eV": {"highest filled": -9.066, "lowest empty": -1.091}, "ωB97M-V_dipole_D": 9.78, "ωB97M-V_SMD_solvation_energy_kJ_per_mol": -96.3, "B3LYP-D4_zero_point_energy_kJ_per_mol": 91.4, "symmetry_number": 4, "searched": {"relaxations by the learned potential": 176, "constitutions ranked by DFT": 5, "forms that DFT began to relax": 8}, "other_forms": [{"form": "[WF₅(H₂O)₂]", "spin": "doublet", "shape": "pentagonal bipyramidal", "donors": {"F": 5, "H₂O": 2}, "free_energy_above_it_with_no_outer_waters_kJ_per_mol": {"ωB97M-V": 23.3, "PBE0-D3(BJ)": 29.3, "r²SCAN-D4": 19.4, "LC-ωPBE-D3(BJ)": 32.9}}], "B3LYP-D4_harmonic_wavenumbers_cm⁻¹": "82 116 136 146 165 168 215 217 225 252 263 460 575 588 607 627 686 721 1598 3680 3761", "B3LYP-D4_atoms_Å": "W 0.000 0.000 0.000; F -1.445 -1.166 -0.503; F 1.452 1.166 0.480; F -0.338 -0.357 1.836; F 1.187 -1.432 -0.137; F -1.172 1.452 0.004; O 0.370 0.401 -2.006; H -0.161 0.069 -2.754; H 1.063 1.002 -2.339", "its_clusters_with_outer_waters": [{"hydrogen_bonds_given_to_the_outer_waters": 2, "hydrogen_bonds_taken_from_them": 3, "ωB97M-V_charge_on_them_e": 0.28, "B3LYP-D4_bonds_to_the_centre_Å": {"F": [1.888, 1.889, 1.918, 1.934, 1.934], "H₂O": [1.973]}, "ωB97M-V_chemical_potential_less_that_with_no_outer_waters_kJ_per_mol": -15.7}], "the_first_cluster's_B3LYP-D4_atoms_Å": "W 0.000 0.000 0.000; F -1.011 -0.674 -1.484; F 1.037 0.666 1.491; F 0.018 -1.760 0.802; F 1.637 -0.420 -0.843; F -1.616 0.330 0.919; O -0.034 1.793 -0.823; H -0.263 1.979 -1.816; H 0.256 2.730 -0.352; O 4.465 3.502 0.145; H 3.887 3.808 -0.587; H 4.891 2.694 -0.222; O 2.554 4.046 -1.858; H 1.786 4.175 -1.258; H 2.522 4.769 -2.502; O -2.504 5.647 -1.856; H -1.767 5.872 -2.444; H -2.759 4.720 -2.103; O -3.209 3.024 -2.274; H -3.198 2.809 -1.310; H -2.400 2.617 -2.639; O 2.436 3.132 1.957; H 3.222 3.184 1.355; H 2.147 2.204 1.923; O 0.650 3.938 0.144; H 1.251 3.754 0.921; H -0.156 4.435 0.448; O 5.435 1.223 -1.168; H 4.664 1.246 -1.781; H 6.206 1.413 -1.724; O -0.585 2.323 -3.244; H 0.016 1.760 -3.810; H -0.303 3.238 -3.404; O -1.708 5.077 0.665; H -1.990 5.409 -0.230; H -1.867 5.800 1.291; O 3.029 1.418 -2.576; H 2.551 0.882 -1.919; H 2.808 2.353 -2.349; O 1.188 0.805 -4.543; H 1.457 1.118 -5.420; H 1.946 1.016 -3.944; O -3.205 2.725 0.478; H -2.658 1.972 0.754; H -2.672 3.525 0.687"}], "notes_on_the_results": {"doubts": ["[WF₅(H₂O)]: Other clusters with outer waters were dropped as DFT relaxed them (in 4 attempts, a hydroxide or hydronium ion split off), so any that lasted may be untypical."]}, "run_times": ["a search by a learned potential (OrbMol-v2, with a cheap continuum), with single points by B3LYP-D4 in C-PCM water in PySCF, 2 runs (3 to 14 atoms): 18 to 117 s each on 8 vCPUs (AMD EPYC, Intel Xeon).", "relaxation of the likeliest forms by B3LYP-D4 in C-PCM water, in PySCF, 2 runs (11 to 12 atoms): 227 to 498 s each on 8 vCPUs (AMD EPYC, Intel Xeon).", "a search by a learned potential (OrbMol-v2, with a cheap continuum), with single points and forces by B3LYP-D4 in C-PCM water in PySCF, 2 runs (12 to 14 atoms): 106 to 129 s each on 8 vCPUs (AMD EPYC, Intel Xeon).", "relaxation of the likeliest forms by B3LYP-D4 in C-PCM water, in PySCF (3 atoms): 17 s on 4 vCPUs (AMD EPYC).", "vibrations by B3LYP-D4 in C-PCM water, in PySCF, 5 runs (2 to 11 atoms): 5 to 331 s each on 4 vCPUs (AMD EPYC).", "def2-TZVPD single points in PySCF, in four functionals in SMD water, and in ωB97M-V also in C-PCM and a vacuum, 8 runs (2 to 12 atoms): 5 to 313 s each on 4 vCPUs (AMD EPYC).", "a search of outer waters by a learned potential (OrbMol-v2, with a cheap continuum), 3 runs (44 to 47 atoms): 588 to 849 s each on 32 vCPUs (AMD EPYC, Intel Xeon).", "relaxation with outer waters by B3LYP-D4 in C-PCM water, in PySCF, 6 runs (44 to 47 atoms): 706 to 5,172 s each on 16 vCPUs (AMD EPYC, Intel Xeon).", "a search of outer waters by a learned potential (OrbMol-v2, with a cheap continuum), with a closed-shell stand-in for the centre, 3 runs (44 to 47 atoms): 962 to 1,285 s each on 32 vCPUs (AMD EPYC, Intel Xeon).", "vibrations by B3LYP-D4 in C-PCM water, in PySCF (12 atoms): 192 s on 16 vCPUs (AMD EPYC).", "vibrations with outer waters by B3LYP-D4 in C-PCM water, in PySCF, 2 runs (45 atoms): 1,457 to 2,706 s each on 32 vCPUs (AMD EPYC).", "def2-TZVPD single points in PySCF, in three functionals in SMD water (45 atoms): 2,765 s on 16 vCPUs (AMD EPYC).", "relaxation by B3LYP-D4 in C-PCM water, in PySCF (2 atoms): 17 s on 4 vCPUs (AMD EPYC)."]}